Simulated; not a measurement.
{"formula": "PtAsSe4", "space_group": "C2/m", "property": "optical response and colour of a metal", "method": {"name": "r²SCAN+rVV10", "program": "dft", "known_error": "In our tests on 21 metals, its reflectance near 633 nm missed the measured one by 4 percentage points in the median, but by 19 to 28 in copper, TiN and AuAl₂, and in an earlier test by 38 in VN."}, "notes": ["The spectrum is that of independent particles, without local fields or spin–orbit coupling. The free electrons' damping isn't calculated, but taken as 0.1 eV. The transitions between bands are smeared by 0.1 eV, and their lifetimes, which would smooth peaks and dips, are left out.", "A reflectance is a flat surface's at normal incidence, and the colour is that of its mirror reflection in daylight. They and ε are means over polarisations. The film is free-standing and has that mean ε, and the sunlight is AM1.5G. The sphere is far smaller than the wavelength, and a value for a range is a mean over photon energy.", "Local fields would change ε most for light polarised perpendicular to its layers.", "The lowest plasmon is taken as the first energy at which ε₁ rises through zero with an ε₂ under 2, or under 5 if that zero is sharp. The strongest peak of energy loss can lie far higher. Over 8 eV ε₁ often grazes zero, so the plasmon can be many eV wide, and another zero could have counted. Its energy hasn't been tested against measurement."], "structure": {"cell": {"a": 13.074, "b": 3.637, "c": 6.346, "beta": 118.1}, "sites": [["Pt", "2a", 0, 0, 0], ["As", "2d", 0, 0.5, 0.5], ["Se", "4i", 0.1293, 0, 0.8052], ["Se", "4i", 0.3772, 0, 0.7237]], "relaxed_in": "r²SCAN+rVV10", "starting_structure": "a calculated one from the Alexandria database"}, "values": {"unscreened_plasma_energy_of_free_electrons_eV": 2.47, "least_unscreened_plasma_energy_over_polarisations_eV": 1.54, "polarisation_of_plasmon_and_onset": "in the direction in which the crystal conducts best", "lowest_plasmon_eV": 20.65, "interband_onset_eV": 0.44, "reflectance_percent": {"450 nm": 47, "550 nm": 44, "633 nm": 42, "650 nm": 44}, "permittivity_at_633_nm": {"ε1": 12, "ε2": 14}, "interband_ε2": {"0.5 eV": 2.8, "0.75 eV": 9.9, "1 eV": 12, "1.25 eV": 14, "1.5 eV": 13, "2 eV": 13, "3 eV": 21, "5 eV": 7.8}, "colour_CIELAB": {"L*": 72, "a*": 0, "b*": -4, "C*": 4}, "sunlight_absorbed_by_an_opaque_piece_percent": 56, "daylight_through_a_10_nm_film_percent": 28, "width_of_hyperbolic_range_eV": 0.15, "absorption_of_a_small_sphere_in_water_um2_per_um3": {"400 to 700 nm": 8.4, "700 to 1350 nm": 3.7}, "mean_interband_ε2_from_800_to_2500_nm": 11}, "ground_state": {"method": "r²SCAN+rVV10", "program": "dft", "energy_above_hull_meV_per_atom": 48, "magnetic_order": "none"}, "notes_on_the_results": {"notes": ["The free electrons' plasma energy is 2.47 eV (3.0 along b, 2.6 at 47° from a and 1.5 at 18° from c). The plasmon is given for light polarised in the direction in which the crystal conducts best. That polarisation's ε₁ first rises through zero at 0.56 eV, but with an ε₂ of 9.6 that is too damped to count as a plasmon. The lowest zero that is sharp, or has little loss, is the plasmon at 20.65 eV.", "Up to 8 eV, the mean ε₂ of the transitions between bands has a local peak of 21 at 3.0 eV. For light polarised in the direction in which the crystal conducts best, the ε₂ of the transitions between bands first reaches 1 at 0.44 eV. A clear window, in which it stays under 1 just above the plasmon, is looked for only where the plasmon lies under 5 eV.", "At 633 nm, depending on the polarisation, the reflectance runs from 41 to 44%, a contrast of 3 points.", "The absorption of a small sphere of it in water has no strong, clear peak between 0.5 and 5 eV, but rises to 66 μm² per μm³ by 5 eV. The sphere's plasmon needs ε₁ near −3.5 and a small ε₂.", "From 0.33 eV to 0.48 eV the crystal is hyperbolic: ε₁ is negative for one polarisation and positive for another, and in both larger in size than ε₂. The loss matters least at 0.36 eV, where ε is −41 + 19i along b and 12 + 5.2i at 22° from c. Its lower end is set by the positive ε₁, and just beyond it ε is 6.7 + 6.8i at 21° from c. Its upper end is set by the negative ε₁, and just beyond it ε is −9.2 + 9.8i along b."]}, "run_times": {"this_property": ["r²SCAN+rVV10 single point with independent-particle optics (6 atoms, 480 k-points, 240-point k-mesh for the optics, 93 bands, k·p interpolation between the k-points): 68 s on 4 vCPUs (AMD EPYC)."]}}